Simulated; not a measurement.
{"formula": "EuTmCuS3", "space_group": "Cmcm", "property": "magnetic ground state among collinear orders", "method": {"name": "r²SCAN", "program": "our DFT code", "known_error": "On compounds whose moments are Eu's in our tests, it told rightly whether a magnet has a net moment or is an antiferromagnet in 40 of 65, gave a net moment to 25 of the 51 antiferromagnets, and gave moments to all 6 that have no magnetic order. Its competing phases and elements may have used one too. Put on one zero, their energies agreed within 0.13 meV per atom in nine of ten, but about one magnetic run in fifty ended in another state."}, "notes": ["The moments are spins alone, and a site's is that within a sphere whose radius is about 0.4 of its atom's shortest bond.", "Tm is calculated as trivalent, with its 4f electrons held in the core, so their moment and levels are left out. Its PAW file is pslibrary's, regenerated with an added f projector that was set by agreement with VASP.", "r²SCAN can make the volume of a compound of divalent Eu 5% too small. Tm's empty 4f level may really lie below the conduction band, and narrow the gap.", "r²SCAN puts europium's filled 4f states too high, so the real gap may be much wider than r²SCAN's."], "caution": "Some of these results are doubtful; see the notes after them.", "values": {"magnetic_order_without_the_4f_moments_of_Tm": "ferromagnetic", "kind_of_order_is_decided_in_this_method": false, "net_moment_without_the_4f_moments_of_Tm_μB_per_formula_unit": 7.0, "magnetisation_without_the_4f_moments_of_Tm_T": 0.66, "site_moments_without_the_4f_moments_of_Tm_μB": {"Eu": 6.84}, "list_of_orders": [{"order": "parallel spins", "energy_meV_per_magnetic_atom": 0}, {"order": "spins opposed in none of the Eu–Eu pairs at 3.87 Å, half at 5.38 Å and none at 6.68 Å", "energy_meV_per_magnetic_atom": 0.0}, {"order": "spins opposed in none of the Eu–Eu pairs at 3.87 Å, all at 5.38 Å and none at 6.68 Å", "energy_meV_per_magnetic_atom": 0.2}, {"order": "spins opposed in none of the Eu–Eu pairs at 3.87 Å, none at 5.38 Å and all at 6.68 Å", "energy_meV_per_magnetic_atom": 0.6}, {"order": "spins opposed in all of the Eu–Eu pairs at 3.87 Å, half at 5.38 Å and half at 6.68 Å", "energy_meV_per_magnetic_atom": 7.5}]}, "structure": {"cell": {"a": 3.875, "b": 12.784, "c": 10.035}, "sites": [["Eu", "4c", 0, 0.2502, 0.25], ["Tm", "4a", 0, 0, 0], ["Cu", "4c", 0, 0.5265, 0.25], ["S", "4c", 0, 0.9222, 0.25], ["S", "8f", 0, 0.3627, 0.568]], "relaxed_in": "r²SCAN", "starting_structure": "a calculated one from the Materials Project"}, "ground_state": {"method": "r²SCAN", "program": "our DFT code", "energy_above_hull_meV_per_atom": 0}, "notes_on_the_results": {"notes": ["By their coarse meshes of k-points, the list's energies can be several meV off.", "In a separate calculation of its elastic constants at 0 K, a strain lowered the structure's energy, so it came out mechanically unstable. These values are for it undistorted.", "The magnetic order is undecided, since the lowest states are too close to rank with confidence. One of them has opposed spins and no net moment, and the values are for another.", "This is the lowest state found from eight collinear starts. The list's distances and energies, per Eu, are from rougher runs with fewer k-points, on the structure relaxed from parallel spins. With the full k-points, and relaxed only where that promised a gain, the best other state lies 0.1 meV per Eu higher. The list leaves out further states, from +0.9 up."]}}